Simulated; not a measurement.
{"formula": "CaPb3Cl4F4", "space_group": "P4mm", "property": "Bader charges", "method": {"name": "r²SCAN, with Bader's analysis of the density", "program": "our DFT code", "known_error": "In our tests on over 100 crystals, our DFT code's and VASP's mean charges of an element differed by 0.01 e in the median, and by about 0.3 e at most, in perchlorates, where our DFT code's match a calculation with all the electrons."}, "notes": ["Sites are numbered by element in the order of the structure's list, and are given only where an element's atoms differ by 0.05 e or more.", "A Bader charge is not an oxidation state: in a salt it's usually smaller, and in an alloy it also counts how the atoms share the space.", "Our own script averages the atoms' charges, and gives any maximum of the density on a bond between two like atoms of a non-metal or metalloid to those atoms.", "The values leave out spin–orbit coupling.", "The remaining notes are on the crystal's structure and ground state.", "Without spin–orbit coupling, the gap in r²SCAN of a halide of Tl or Pb is typically about 10% too narrow.", "With spin–orbit coupling a gap in r²SCAN is usually too narrow, so it needn't be nearer the real one than the gap without."], "values": {"mean_charges_e": {"Ca": 1.69, "Pb": 1.5, "Cl": -0.74, "F": -0.81}, "charges_of_unlike_sites_e": {"Cl1": -0.71, "Cl2": -0.73, "Cl3": -0.71, "Cl4": -0.8}, "mean_basin_volumes_Å3": {"Ca": 12.8, "Pb": 20.5, "Cl": 27.5, "F": 12.8}}, "structure": {"cell": {"a": 4.056, "c": 14.319}, "sites": [["Ca", "1a", 0, 0, 0], ["Pb", "1a", 0, 0, 0.4987], ["Pb", "1b", 0.5, 0.5, 0.1925], ["Pb", "1b", 0.5, 0.5, 0.7093], ["Cl", "1a", 0, 0, 0.2663], ["Cl", "1a", 0, 0, 0.7854], ["Cl", "1b", 0.5, 0.5, 0.4213], ["Cl", "1b", 0.5, 0.5, 0.9257], ["F", "2c", 0.5, 0, 0.0868], ["F", "2c", 0.5, 0, 0.6029]], "relaxed_in": "r²SCAN", "starting_structure": "a calculated one, made by putting other elements into a structure from the Materials Project or the Crystallography Open Database and relaxing it with the learned potential PET-OMat"}, "ground_state": {"method": "r²SCAN", "program": "our DFT code", "energy_above_hull_meV_per_atom": 30, "magnetic_order": "none"}, "run_times": {"this_property": ["Our DFT code, r²SCAN single point with Bader charges (12 atoms, 243 k-points): 27 s on 4 vCPUs (Intel Xeon)."]}}